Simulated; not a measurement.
{"formula": "Ba3SrO4", "space_group": "Cmmm", "property": "point defect", "of": {"defect": "K on Ba's site", "site": ["Ba", "2a", 0, 0, 0]}, "method": {"name": "HSE06 supercell at one k-point, with the atoms held where r²SCAN left them after a search in PBEsol, and corrected for its size", "program": "VASP 6.6.1, with our DFT code for the band gap and the permittivities, and pydefect 0.10.1 for the correction", "known_error": "Only two deep acceptors' levels were checked, which were 0.06 and 0.13 eV deeper than measured; it binds localised holes less deeply than our study in r²SCAN, by up to 2 eV in the widest gaps."}, "notes": ["Charges from +1 to −1 were calculated, in a supercell of 48 atoms whose images lie 10.2 Å apart. There, at one mean-value k-point, away from Γ, VASP relaxed eleven defect structures with PBEsol, and then, with r²SCAN, the best at each charge that the defect held. A relaxation stops, often at its first step in the second functional, once it is predicted to gain under 4 meV more in the first or 8 meV in the second, and that gain is counted. One that runs out of steps may have up to 50 meV left. The size correction (after Kumagai and Oba) uses a static permittivity of 49 to 64 by axis. Of two sites it is on the one that is lowest at a charge of −1, by 0.41 eV in PBEsol. Its other charges were started only there, and on another site its levels may differ.", "Only the nearest neighbours are listed, so longer bonds may be left out.", "The remaining notes are on the crystal's structure and ground state.", "The gap in r²SCAN is typically 20 to 30% too narrow, by our tests."], "caution": "Some of these results are doubtful; see the notes after them.", "structure": {"cell": {"a": 7.719, "b": 10.903, "c": 3.853}, "sites": [["Ba", "2a", 0, 0, 0], ["Ba", "4f", 0.25, 0.25, 0.5], ["Sr", "2b", 0.5, 0, 0], ["O", "4h", 0.2595, 0, 0.5], ["O", "4i", 0, 0.2559, 0]], "relaxed_in": "r²SCAN", "starting_structure": "a calculated one from the Alexandria database"}, "values": {"host_band_gap_eV": 3.4, "stable_charges": [0, -1], "further_charges_may_be_stable": true, "transition_levels": [{"charges": "0/-1", "above_valence_band_eV": 0.0, "below_conduction_band_eV": 3.4, "kind": "shallow acceptor"}]}, "ground_state": {"method": "r²SCAN", "program": "our DFT code", "energy_above_hull_meV_per_atom": 24, "magnetic_order": "none"}, "notes_on_the_results": {"notes": ["VASP then ran HSE06 on three of the defect's structures and on the perfect cell, with the atoms held. Those are the states that were stable in r²SCAN or might become so, and the hybrid hasn't tested any other charge. The valence-band top is the perfect cell's highest level, moved by r²SCAN's step from its k-point to the true top, and the gap of 3.4 eV is HSE06's by our DFT code.", "As the Fermi level rises through the gap, the defect's charge goes from 0 to −1. (0/−1) is shallow: no deeper state of its hole was found, and a hydrogen-like model with a calculated band mass of 1.2 free-electron masses binds it by under 0.01 eV. No positive state was found to be stable in the gap (but no starting structure put a second hole into the first one's distortion).", "Counting from the valence-band top, the study from r²SCAN's energies, in the same gap, has (0/−1) at 0.20 eV. That study's energy at a charge of 0 isn't plain r²SCAN's, whose self-interaction tends to spread a carrier. The trapped hole's energy is taken from its orbital, as calculated in the same structure without that carrier.", "At a charge of −1, it has 6 O at 2.89 to 2.91 Å, where Ba had 6 O at 2.78 Å.", "These further numbers aren't settled. Another state at a charge of 0 isn't counted, since a carrier has a wide orbital, which in so small a cell gains too much by exchange with itself. If it is counted, then by HSE06's own states, at 0 and −1, (0/−1) lies 0.01 eV above the valence-band top. The energy of so spread a hole depends on the cell. At its one k-point, the perfect crystal's highest filled level lies 0.13 eV below the valence-band top, and the hole gains up to 0.13 eV by exchange with itself.", "A shallow level's depth isn't the hybrid's own, since the model takes its mass and permittivity from the study in r²SCAN. HSE06 often makes so wide a gap too narrow, by a few tenths of an eV or, in the widest, by over 2 eV, so levels may lie further from one edge or both than is given, and one just inside the true gap may be missed."]}, "run_times": {"this_property": ["Our DFT code, r²SCAN single point (8 atoms, 54 k-points): 5 s on 4 vCPUs (AMD EPYC).", "Our DFT code, HSE06 single point with band energies (8 atoms, 54 k-points, bands at 1 k-point): 27 s on 16 vCPUs (AMD EPYC).", "Our DFT code, r²SCAN single point with band energies (8 atoms, 128 k-points, bands at 4 k-points): 7 s on 4 vCPUs (AMD EPYC).", "Our DFT code, r²SCAN DFPT Γ-point phonons, permittivity and Born charges with their ground state (8 atoms, 96 k-points, further k-points of its own for the field's response): 20 s on 16 vCPUs (AMD EPYC).", "pydefect, finite-size charge corrections, 15 runs: 2 to 3 s each on 4 vCPUs (AMD EPYC), summing to 34 s.", "Its runs, timed or not, include those on the perfect crystal, and the semilocal search for the defect's structures."]}}